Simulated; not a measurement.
{"formula": "YAgSeS", "space_group": "Cmm2", "property": "electric field gradients and quadrupole couplings", "method": {"name": "r²SCAN", "program": "dft", "known_error": "In our tests on 74 crystals, 83 quadrupole couplings of various elements lay typically 10% from the measured ones, and within 25% four times in five, though small ones can be far off."}, "notes": ["The gradients are for atoms at rest. Vzz is the tensor's principal value of largest size. A coupling is the size of eQVzz/h, for the isotope's tabulated quadrupole moment Q (Stone, IAEA, INDC(NDS)-0833, 2021). A site's number counts its element's sites in the structure's order.", "The remaining notes are on the crystal's structure and ground state.", "r²SCAN puts Cu's and Ag's filled d levels too high, so such a compound's gap is typically 0.6 to 1.1 eV too narrow, and can close."], "caution": "Some of these results are doubtful; see the notes after them.", "structure": {"cell": {"a": 9.187, "b": 9.682, "c": 4.173}, "sites": [["Ag", "4c", 0.25, 0.25, 0], ["Y", "2a", 0, 0, 0.1797], ["Y", "2b", 0, 0.5, 0.7296], ["Se", "4e", 0, 0.2032, 0.6828], ["S", "4d", 0.3008, 0, 0.2236]], "relaxed_in": "r²SCAN", "starting_structure": "a calculated one from the Open Quantum Materials Database"}, "values": {"sites": {"Ag": {"Vzz_1e21_V_per_m2": 5.81, "asymmetry": 0.17}, "Y1": {"Vzz_1e21_V_per_m2": 0.98, "asymmetry": 0.84}, "Y2": {"Vzz_1e21_V_per_m2": 2.84, "asymmetry": 0.87}, "Se": {"Vzz_1e21_V_per_m2": 6.87, "asymmetry": 0.86}, "S": {"Vzz_1e21_V_per_m2": 4.7, "asymmetry": 0.41, "Vzz_axis": "along b", "isotope": "33S", "quadrupole_coupling_size_MHz": 7.89, "highest_NQR_line_MHz": 4.05}}}, "ground_state": {"method": "r²SCAN", "program": "dft", "energy_above_hull_meV_per_atom": 21, "magnetic_order": "none"}, "notes_on_the_results": {"notes": ["By Löwdin's projections, S's p orbital along the axis of Vzz holds 1.61 electrons, and the two across it 1.65 each on average. These counts move charge from anions to cations, so they compare only between sites with like neighbours, and to about 0.03 electron. In our tests an imbalance of under 0.2 electron followed the gradient poorly.", "Where the asymmetry is near 1, Vzz's sign and axis say little."]}, "run_times": {"this_property": ["r²SCAN single point with electric field gradients (8 atoms, 192 k-points): 19 s on 4 vCPUs (AMD EPYC).", "r²SCAN single point (8 atoms, 192 k-points): 19 s on 4 vCPUs (AMD EPYC).", "Together these used 2.5 vCPU-minutes."]}}